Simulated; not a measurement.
{"formula": "Lu3TaO7", "space_group": "Pnma", "property": "orbital make-up of the electronic states", "method": {"name": "r²SCAN, with Löwdin's projections of the states", "program": "our DFT code", "known_error": "In our tests on 61 crystals, our DFT code and VASP agreed within 0.05 eV on a centre and 1 point on a share nine times in ten, but another choice of orbitals often changes a share by 10 to 60% of itself, and typically moves a centre by 0.1 eV, or by 0.3 for an early metal's d and 0.7 for a metal's p."}, "notes": ["Our DFT code projects the states on free atoms' orbitals, made orthogonal by Löwdin's method, and our own script averages over energy, so counts and shares are approximate.", "A shell's centre is the mean energy of the middle 80% of its filled states, over all its element's atoms, and its marks are the means around their 10% and 90% points. Its count includes its share of the bonds, so a formally empty shell has one too.", "What a shell has below the lowest energy that is counted, as in the 2s bands of N, O and F, is left out, so its count can be short.", "Energies are from the valence-band top, and states are counted down to −12 eV. A shell may have gaps between its marks, so its centre is a mean and needn't be a level. Weight in a distant band can pull a mark far out, and the centre too.", "The shares of the highest filled and the lowest empty state are means over any states that are degenerate with them. Those within 0.3 eV can differ, since a flatter band nearby can outweigh that state.", "The rest of the states lies in shells that aren't named, such as most elements' outer s, or in no orbital, as between the atoms. Most metals' empty p shells aren't projected on, so their neighbours' counts and shares take in part of that weight.", "The d shell of Lu is wide enough to take in part of the neighbours' states, so its weight in the filled states can be too high.", "r²SCAN puts Lu's filled 4f levels too high, so their centre is too shallow, and their share of the highest filled states can be too high.", "These states are calculated without spin–orbit coupling, which would split Lu 4f and Ta 5d.", "The remaining notes are on the crystal's structure and ground state.", "In a wide-gap oxide of Ti, V, Nb, Ta, Mo or W, the gap in r²SCAN is typically 0 to 15% below the measured edge of absorption, by our tests.", "With spin–orbit coupling a gap in r²SCAN is usually too narrow, so it needn't be nearer the real one than the gap without."], "caution": "The crystal's structure or ground state is in some doubt; see the notes after the results.", "structure": {"cell": {"a": 7.274, "b": 10.344, "c": 7.428}, "sites": [["Lu", "4c", 0.0177, 0.25, 0.2015], ["Lu", "8d", 0.2483, 0.021, 0.5322], ["Ta", "4c", 0.0024, 0.25, 0.7496], ["O", "4c", 0.2489, 0.25, 0.6552], ["O", "8d", 0.0401, 0.1239, 0.9558], ["O", "8d", 0.0433, 0.6082, 0.4098], ["O", "8d", 0.2405, 0.6158, 0.7681]], "relaxed_in": "r²SCAN", "starting_structure": "a calculated one from the Materials Project"}, "values": {"filled_shells": {"Lu 5d": {"electrons_per_atom": 1.1, "centre_eV": -2.76, "lower_mark_eV": -4.6, "upper_mark_eV": -1.1}, "Lu 4f": {"electrons_per_atom": 14.0, "centre_eV": -2.0, "lower_mark_eV": -2.4, "upper_mark_eV": -1.4}, "Ta 5d": {"electrons_per_atom": 2.3, "centre_eV": -4.4, "lower_mark_eV": -5.8, "upper_mark_eV": -2.2}, "O 2p": {"electrons_per_atom": 4.9, "centre_eV": -2.41, "lower_mark_eV": -4.7, "upper_mark_eV": -0.7}}, "shares_within_0.3_eV_of_the_valence_band_top_percent": {"O 2p": 81, "Lu 4f": 15, "Lu 5d": 2, "the rest": 2}, "shares_within_0.3_eV_of_the_conduction_band_bottom_percent": {"Ta 5d": 73, "O 2p": 17, "Lu 5d": 7, "the rest": 3}, "shares_of_the_highest_filled_state_percent": {"O 2p": 84, "Lu 4f": 14, "the rest": 2}, "shares_of_the_lowest_empty_state_percent": {"Ta 5d": 76, "O 2p": 17, "Lu 5d": 6, "the rest": 1}}, "ground_state": {"method": "r²SCAN", "program": "our DFT code", "energy_above_hull_meV_per_atom": 31, "magnetic_order": "none"}, "notes_on_the_results": {"notes": ["The remaining notes are on the crystal's structure and ground state.", "Another structure of this formula, one built by analogy with a form of Er₃TaO₇, in space group P-1, lies 22 meV per atom below the crystal.", "The ground state's band edges weren't searched for again with spin–orbit coupling, so its gap with that may be too wide."]}, "run_times": {"this_property": ["Our DFT code, r²SCAN single point with density of states (44 atoms, 48 k-points, 384-point k-mesh for the density of states): 7.3 min on 16 vCPUs (Intel Xeon)."]}}